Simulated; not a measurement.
{"formula": "CsGdHgSe3", "space_group": "Cmcm", "property": "infrared spectrum", "method": {"name": "r²SCAN+rVV10, from the harmonic vibrations at Γ and the Born charges, with those charges from Berry phases, and with the electronic permittivity in PBEsol", "program": "dft", "known_error": "In our tests of r²SCAN on 200 measured infrared and Raman lines of 41 crystals, half of the frequencies were within 1.6% and nine in ten within 7%, soft ones worst, but no intensity was compared with a measurement; none of those tests was on a magnet."}, "notes": ["By symmetry, the optical modes are 5Ag + 4B1g + B2g + 5B3g, seen in Raman spectra alone; 6B1u + 6B2u + 4B3u, seen in infrared spectra alone; and 2Au, seen in neither.", "Only a few kinds of bond are examined in naming a mode's motion, so it may also stretch others.", "The magnetic order has less symmetry than the atoms, and the modes are averaged over its domains, so any splitting that it causes is left out.", "The lines are at their harmonic, transverse frequencies. Stability away from Γ wasn't calculated. Intensities are areas, averaged over directions and for a mole of the formula as it's written. A relative one has the largest as 100, and is null where symmetry forbids the line. Brackets give the direction of the field that is absorbed. Only the main shares of the kinetic energy are given.", "The values leave out spin–orbit coupling.", "The remaining notes are on the crystal's structure and ground state.", "The gap in r²SCAN+rVV10 is typically 20 to 30% too narrow, by our tests.", "r²SCAN+rVV10 can choose the wrong magnetic order, or give one to a crystal that really has none."], "caution": "Some of these results are doubtful; see the notes after them.", "structure": {"cell": {"a": 4.27, "b": 15.812, "c": 11.096}, "sites": [["Cs", "4c", 0, 0.2564, 0.25], ["Gd", "4a", 0, 0, 0], ["Hg", "4c", 0, 0.5479, 0.25], ["Se", "4c", 0, 0.9395, 0.25], ["Se", "8f", 0, 0.3768, 0.5421]], "relaxed_in": "r²SCAN+rVV10", "starting_structure": "a measured one from the Crystallography Open Database"}, "values": {"infrared_active_lines": 16, "strongest_line_cm-1": 123, "its_intensity_km_per_mol": 365, "total_intensity_km_per_mol": 961, "highest_polar_longitudinal_frequency_cm-1": 200, "lines": [{"frequency_cm-1": 34, "symmetry": "Ag", "relative_intensity": null, "raman_active": true, "kinetic_energy": "Hg 67%, Cs 17%, Se 16%"}, {"frequency_cm-1": 34, "symmetry": "B1g", "relative_intensity": null, "raman_active": true, "kinetic_energy": "Hg 67%, Cs 24%"}, {"frequency_cm-1": 37, "symmetry": "B1u (∥ c)", "relative_intensity": 0, "raman_active": false, "kinetic_energy": "Cs 35%, Gd 33%, Se 30%"}, {"frequency_cm-1": 44, "symmetry": "B3u (∥ a)", "relative_intensity": 2, "raman_active": false, "kinetic_energy": "Hg 56%, Gd 22%, Se 22%"}, {"frequency_cm-1": 44, "symmetry": "Au", "relative_intensity": null, "raman_active": false, "kinetic_energy": "Gd 56%, Se 44%"}, {"frequency_cm-1": 46, "symmetry": "B2u (∥ b)", "relative_intensity": 2, "raman_active": false, "kinetic_energy": "Hg 46%, Gd 30%, Se 23%"}, {"frequency_cm-1": 49, "symmetry": "B3g", "relative_intensity": null, "raman_active": true, "kinetic_energy": "Cs 86%"}, {"frequency_cm-1": 51, "symmetry": "B1g", "relative_intensity": null, "raman_active": true, "kinetic_energy": "Cs 74%, Hg 24%"}, {"frequency_cm-1": 53, "symmetry": "B3u (∥ a)", "relative_intensity": 0, "raman_active": false, "kinetic_energy": "Cs 81%"}, {"frequency_cm-1": 55, "symmetry": "B1u (∥ c)", "relative_intensity": 2, "raman_active": false, "kinetic_energy": "Cs 46%, Se 25%, Gd 24%"}, {"frequency_cm-1": 60, "symmetry": "B3g", "relative_intensity": null, "raman_active": true, "kinetic_energy": "Hg 60%, Se 28%"}, {"frequency_cm-1": 70, "symmetry": "Ag", "relative_intensity": null, "raman_active": true, "kinetic_energy": "Cs 82%"}, {"frequency_cm-1": 74, "symmetry": "B1u (∥ c)", "relative_intensity": 3, "raman_active": false, "kinetic_energy": "Gd 42%, Hg 35%, Se 22%"}, {"frequency_cm-1": 75, "symmetry": "B2u (∥ b)", "relative_intensity": 9, "raman_active": false, "kinetic_energy": "Cs 80%"}, {"frequency_cm-1": 100, "symmetry": "B2u (∥ b)", "relative_intensity": 0, "raman_active": false, "kinetic_energy": "Gd 73%, Se 26%"}, {"frequency_cm-1": 112, "symmetry": "B1g", "relative_intensity": null, "raman_active": true, "kinetic_energy": "Se 98%"}, {"frequency_cm-1": 113, "symmetry": "B2g", "relative_intensity": null, "raman_active": true, "kinetic_energy": "Se 100%"}, {"frequency_cm-1": 115, "symmetry": "Au", "relative_intensity": null, "raman_active": false, "kinetic_energy": "Se 56%, Gd 44%"}, {"frequency_cm-1": 115, "symmetry": "B3u (∥ a)", "relative_intensity": 99, "raman_active": false, "kinetic_energy": "Se 52%, Gd 47%"}, {"frequency_cm-1": 123, "symmetry": "B1u (∥ c)", "relative_intensity": 100, "raman_active": false, "kinetic_energy": "Se 58%, Gd 34%"}, {"frequency_cm-1": 128, "symmetry": "B3g", "relative_intensity": null, "raman_active": true, "kinetic_energy": "Se 96%"}, {"frequency_cm-1": 136, "symmetry": "B1g", "relative_intensity": null, "raman_active": true, "kinetic_energy": "Se 91%", "motion": "stretches Hg–Se"}, {"frequency_cm-1": 136, "symmetry": "B3u (∥ a)", "relative_intensity": 7, "raman_active": false, "kinetic_energy": "Se 90%", "motion": "stretches Hg–Se"}, {"frequency_cm-1": 140, "symmetry": "Ag", "relative_intensity": null, "raman_active": true, "kinetic_energy": "Se 99%"}, {"frequency_cm-1": 144, "symmetry": "Ag", "relative_intensity": null, "raman_active": true, "kinetic_energy": "Se 83%, Hg 17%", "motion": "stretches Hg–Se"}, {"frequency_cm-1": 144, "symmetry": "B1u (∥ c)", "relative_intensity": 7, "raman_active": false, "kinetic_energy": "Se 63%, Gd 37%"}, {"frequency_cm-1": 154, "symmetry": "B2u (∥ b)", "relative_intensity": 5, "raman_active": false, "kinetic_energy": "Se 54%, Gd 44%"}, {"frequency_cm-1": 162, "symmetry": "B2u (∥ b)", "relative_intensity": 9, "raman_active": false, "kinetic_energy": "Se 82%, Gd 16%"}, {"frequency_cm-1": 165, "symmetry": "B3g", "relative_intensity": null, "raman_active": true, "kinetic_energy": "Se 99%"}, {"frequency_cm-1": 179, "symmetry": "Ag", "relative_intensity": null, "raman_active": true, "kinetic_energy": "Se 98%", "motion": "stretches Hg–Se"}, {"frequency_cm-1": 186, "symmetry": "B2u (∥ b)", "relative_intensity": 12, "raman_active": false, "kinetic_energy": "Se 76%", "motion": "stretches Hg–Se"}, {"frequency_cm-1": 193, "symmetry": "B3g", "relative_intensity": null, "raman_active": true, "kinetic_energy": "Se 75%, Hg 25%", "motion": "stretches Hg–Se"}, {"frequency_cm-1": 196, "symmetry": "B1u (∥ c)", "relative_intensity": 5, "raman_active": false, "kinetic_energy": "Se 69%, Hg 23%", "motion": "stretches Hg–Se"}]}, "ground_state": {"method": "r²SCAN+rVV10", "program": "dft", "energy_above_hull_meV_per_atom": 0, "magnetic_order": "antiferromagnetic"}, "notes_on_the_results": {"notes": ["Those differ slightly, which adds to the error of any difference between the runs, and can by itself fail a check.", "HSE06 gave no electronic permittivity. The response to a field didn't converge with the k-points of our usual mesh, and no finer one was run. So PBEsol stood in for HSE06. In our tests PBEsol+U's value was 8 to 34% above HSE06's in seven magnets, and 81% in one with a narrow gap, so it doesn't compare well with another crystal's in HSE06.", "The second strongest line, at 115 cm⁻¹, is 99% as strong as the strongest, so a small error could make them change places.", "The Born charges, as means over directions and each element's atoms, are 1.42 for Cs, 3.55 for Gd, 1.72 for Hg and −2.23 for Se. A line's dipole needn't follow from the mean Born charges, since their principal values run from 1.09 to 1.89 for Cs, from 1.56 to 4.64 for Gd, from 0.99 to 2.12 for Hg and from −3.39 to −1.30 for Se."]}, "run_times": {"this_property": ["r²SCAN+rVV10 finite-difference Γ-point phonons with their ground state (24 atoms, 24 k-points, spin-polarised): 8.9 min on 16 vCPUs (AMD EPYC).", "r²SCAN+rVV10 single point with Berry-phase polarisation, 22 runs (24 atoms, 48 k-points, spin-polarised): 32 s to 2.3 min each on 16 vCPUs, summing to 34 min.", "HSE06 single point (24 atoms, 8 k-points, spin-polarised): 58 s on 16 vCPUs (AMD EPYC).", "HSE06 DFPT permittivity and Born charges with their ground state (24 atoms, 8 k-points, spin-polarised): 76 min on 32 vCPUs (AMD EPYC).", "PBEsol single point (24 atoms, 12 k-points, spin-polarised): 22 s on 4 vCPUs (AMD EPYC).", "PBEsol single point (24 atoms, 60 k-points, spin-polarised): 25 s on 16 vCPUs (AMD EPYC).", "PBEsol single point with band energies, 2 runs (24 atoms, 60 k-points, spin-polarised): 53 s (bands at 30 k-points) and 60 s (bands at 51 k-points) on 16 vCPUs (AMD EPYC).", "PBEsol DFPT permittivity and Born charges with their ground state (24 atoms, 8 k-points, spin-polarised): 6.7 min on 16 vCPUs (AMD EPYC).", "PBEsol DFPT permittivity and Born charges with their ground state (24 atoms, 36 k-points, further k-points of its own for the field's response, spin-polarised): 4.0 min on 16 vCPUs (AMD EPYC).", "Together these used 56 vCPU-hours."]}}